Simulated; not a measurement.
{"formula": "YCoSi3", "space_group": "I4mm", "property": "electric field gradients and quadrupole couplings", "method": {"name": "r²SCAN", "program": "dft", "known_error": "In our tests on 74 crystals, 83 quadrupole couplings of various elements lay typically 10% from the measured ones, and within 25% four times in five, though small ones can be far off."}, "notes": ["The gradients are for atoms at rest. Vzz is the tensor's principal value of largest size. A coupling is the size of eQVzz/h, for the isotope's tabulated quadrupole moment Q (Stone, IAEA, INDC(NDS)-0833, 2021). A site's number counts its element's sites in the structure's order.", "The remaining notes are on the crystal's structure and ground state.", "r²SCAN puts the magnetic metals Cr, Fe and Co too low in energy beside many of their compounds, so one that has been made can seem unstable, most of all where that element is among its competing phases."], "caution": "Some of these results are doubtful; see the notes after them.", "structure": {"cell": {"a": 4.037, "c": 9.49}, "sites": [["Y", "2a", 0, 0, 0], ["Co", "2a", 0, 0, 0.3439], ["Si", "2a", 0, 0, 0.5754], ["Si", "4b", 0, 0.5, 0.2425]], "relaxed_in": "r²SCAN", "starting_structure": "a calculated one from the Alexandria database"}, "values": {"sites": {"Y": {"Vzz_1e21_V_per_m2": 2.18, "asymmetry": 0.0}, "Co": {"Vzz_1e21_V_per_m2": -1.58, "asymmetry": 0.0, "Vzz_axis": "along c (towards a neighbouring Si)", "isotope": "59Co", "quadrupole_coupling_size_MHz": 16.0, "highest_NQR_line_MHz": 3.43}, "Si1": {"Vzz_1e21_V_per_m2": -3.53, "asymmetry": 0.0}, "Si2": {"Vzz_1e21_V_per_m2": 5.69, "asymmetry": 0.32}}}, "ground_state": {"method": "r²SCAN", "program": "dft", "energy_above_hull_meV_per_atom": 7, "magnetic_order": "none"}, "notes_on_the_results": {"notes": ["By Löwdin's projections, Co's d orbitals hold 8.10 electrons, and dxy + dx²−y² − (dxz + dyz)/2 − dz² is −0.03, with z along the axis of Vzz. These counts move charge from anions to cations, so they compare only between sites with like neighbours, and to about 0.03 electron. A positive imbalance makes Vzz more positive, but uneven p orbitals, which aren't counted, often outweigh it.", "At Y, Si1 and Si2, a coarser mesh of k-points may change the gradient by up to a quarter, or by 0.04 × 10²¹ V/m² where it is small."]}, "run_times": {"this_property": ["r²SCAN single point with electric field gradients, 2 runs (5 atoms): 22 s (3,087 k-points) and 32 s (4,800 k-points) on 4 vCPUs (AMD EPYC).", "r²SCAN single point (5 atoms, 1,152 k-points): 14 s on 4 vCPUs (AMD EPYC).", "Together these used 4.5 vCPU-minutes."]}}